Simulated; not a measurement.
{"formula": "Zr2In3", "space_group": "P4/m", "property": "Bader charges", "method": {"name": "r²SCAN, with Bader's analysis of the density", "program": "our DFT code", "known_error": "In our tests on over 100 crystals, our DFT code's and VASP's mean charges of an element differed by 0.01 e in the median, and by about 0.3 e at most, in perchlorates, where our DFT code's match a calculation with all the electrons."}, "notes": ["Sites are numbered by element in the order of the structure's list, and are given only where an element's atoms differ by 0.05 e or more.", "A Bader charge is not an oxidation state: in a salt it's usually smaller, and in an alloy it also counts how the atoms share the space.", "Our own script averages the atoms' charges, and gives any maximum of the density on a bond between two like atoms of a non-metal or metalloid to those atoms.", "Electrons between the atoms, as in an electride, count as an atom's unless the density has a maximum there."], "values": {"mean_charges_e": {"Zr": 0.98, "In": -0.66}, "charges_of_unlike_sites_e": {"In1": -0.41, "In2": -0.74, "In3": -0.69}, "mean_basin_volumes_Å3": {"Zr": 18.2, "In": 24.8}}, "structure": {"cell": {"a": 7.035, "c": 4.476}, "sites": [["Zr", "4j", 0.1972, 0.3764, 0], ["In", "1a", 0, 0, 0], ["In", "1d", 0.5, 0.5, 0.5], ["In", "4k", 0.1041, 0.6848, 0.5]], "relaxed_in": "r²SCAN", "starting_structure": "a calculated one, made by putting other elements into a structure from the Materials Project or the Crystallography Open Database and relaxing it with the learned potential PET-OMat"}, "ground_state": {"method": "r²SCAN", "program": "our DFT code", "energy_above_hull_meV_per_atom": 0, "magnetic_order": "none"}, "run_times": {"this_property": ["Our DFT code, r²SCAN single point with Bader charges (10 atoms, 400 k-points): 25 s on 4 vCPUs (AMD EPYC)."]}}